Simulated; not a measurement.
{"formula": "Ba2Au4BiSb3", "space_group": "P-4m2", "property": "optical response and colour of a metal", "method": {"name": "r²SCAN+rVV10", "program": "dft", "known_error": "In our tests on 21 metals, its reflectance near 633 nm missed the measured one by 4 percentage points in the median, but by 19 to 28 in copper, TiN and AuAl₂, and in an earlier test by 38 in VN."}, "notes": ["The spectrum is that of independent particles, without local fields or spin–orbit coupling. The free electrons' damping isn't calculated, but taken as 0.1 eV. The transitions between bands are smeared by 0.1 eV, and their lifetimes, which would smooth peaks and dips, are left out.", "A reflectance is a flat surface's at normal incidence, and the colour is that of its mirror reflection in daylight. They and ε are means over polarisations. The film is free-standing and has that mean ε, and the sunlight is AM1.5G. The sphere is far smaller than the wavelength, and a value for a range is a mean over photon energy.", "r²SCAN+rVV10 puts the filled d bands of Au too high, so any transitions from them begin too low, in a true metal by some tenths of an eV.", "The lowest plasmon is taken as the first energy at which ε₁ rises through zero with an ε₂ under 2, or under 5 if that zero is sharp. The strongest peak of energy loss can lie far higher. Over 8 eV ε₁ often grazes zero, so the plasmon can be many eV wide, and another zero could have counted. Its energy hasn't been tested against measurement."], "values": {"unscreened_plasma_energy_of_free_electrons_eV": 4.27, "least_unscreened_plasma_energy_over_polarisations_eV": 2.6, "polarisation_of_plasmon_and_onset": "across c", "lowest_plasmon_eV": 11.23, "interband_onset_eV": null, "reflectance_percent": {"450 nm": 49, "550 nm": 50, "633 nm": 49, "650 nm": 49}, "permittivity_at_633_nm": {"ε1": 4.1, "ε2": 18}, "interband_ε2": {"0.5 eV": 29, "0.75 eV": 26, "1 eV": 16, "1.25 eV": 13, "1.5 eV": 15, "2 eV": 18, "3 eV": 13, "5 eV": 7.8}, "colour_CIELAB": {"L*": 76, "a*": 0, "b*": 1, "C*": 1}, "sunlight_absorbed_by_an_opaque_piece_percent": 46, "daylight_through_a_10_nm_film_percent": 27, "width_of_hyperbolic_range_eV": 0.0, "absorption_of_a_small_sphere_in_water_um2_per_um3": {"400 to 700 nm": 16, "700 to 1350 nm": 7.3}, "mean_interband_ε2_from_800_to_2500_nm": 19}, "structure": {"cell": {"a": 4.904, "c": 11.173}, "sites": [["Ba", "2g", 0, 0.5, 0.2351], ["Au", "1a", 0, 0, 0], ["Au", "1b", 0.5, 0.5, 0], ["Au", "2g", 0, 0.5, 0.6369], ["Bi", "1c", 0.5, 0.5, 0.5], ["Sb", "1d", 0, 0, 0.5], ["Sb", "2g", 0, 0.5, 0.8763]], "relaxed_in": "r²SCAN+rVV10", "starting_structure": "a calculated one from the Alexandria database"}, "ground_state": {"method": "r²SCAN+rVV10", "program": "dft", "energy_above_hull_meV_per_atom": 9, "magnetic_order": "none"}, "notes_on_the_results": {"notes": ["The free electrons' plasma energy is 4.27 eV (4.9 across c and 2.6 along c). The plasmon is given for light polarised across c, where the crystal conducts best. That polarisation's ε₁ first rises through zero at 1.76 eV, but with an ε₂ of 15 that is too damped to count as a plasmon. The lowest zero that is sharp, or has little loss, is the plasmon at 11.23 eV.", "Up to 8 eV, the mean ε₂ of the transitions between bands has a local peak of 18 at 2.0 eV. For light polarised across c, the ε₂ of the transitions between bands is already over 1 at 0.3 eV, the lowest energy that is looked at, so no onset is given. A clear window, in which it stays under 1 just above the plasmon, is looked for only where the plasmon lies under 5 eV.", "The absorption of a small sphere of it in water has no strong, clear peak between 0.5 and 5 eV, but rises to 65 μm² per μm³ by 5 eV. The sphere's plasmon needs ε₁ near −3.5 and a small ε₂.", "From 0.68 eV to 1.75 eV, ε₁ is negative for one polarisation and positive for another, and that is the widest of several such stretches. But to count as hyperbolic it has to be larger in size than ε₂ in both, and no such range is 0.05 eV wide. Within that stretch it comes nearest at 1.20 eV, where ε is −7.9 + 17i across c and 5.1 + 11i along c."]}, "run_times": {"this_property": ["r²SCAN+rVV10 single point with independent-particle optics (10 atoms, 256 k-points, 128-point k-mesh for the optics, 164 bands, k·p interpolation between the k-points): 2.5 min on 4 vCPUs (AMD EPYC)."]}}